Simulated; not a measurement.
{"formula": "Ba2La2ZnW2O12", "space_group": "R-3", "property": "infrared spectrum", "method": {"name": "r²SCAN, from the harmonic vibrations at Γ and the Born charges", "program": "dft", "known_error": "In our tests of r²SCAN on 200 measured infrared and Raman lines of 41 crystals, half of the frequencies were within 1.6% and nine in ten within 7%, soft ones worst, but no intensity was compared with a measurement."}, "notes": ["By symmetry, the optical modes are 9Ag + 9Eg, seen in Raman spectra alone; and 9Au + 9Eu, seen in infrared spectra alone.", "The lines are at their harmonic, transverse frequencies. Stability away from Γ wasn't calculated. Intensities are areas, averaged over directions and for a mole of the formula as it's written. A relative one has the largest as 100, and is null where symmetry forbids the line. Brackets give the direction of the field that is absorbed. Only the main shares of the kinetic energy are given. A line with no motion named may still stretch bonds.", "The values leave out spin–orbit coupling.", "The remaining notes are on the crystal's structure and ground state.", "In a wide-gap oxide of Ti, V, Nb, Ta, Mo or W, the gap in r²SCAN is typically 0 to 15% below the measured edge of absorption, by our tests."], "values": {"infrared_active_lines": 18, "strongest_line_cm-1": 296, "its_intensity_km_per_mol": 4849, "total_intensity_km_per_mol": 18754, "highest_polar_longitudinal_frequency_cm-1": 842, "lines": [{"frequency_cm-1": 81, "symmetry": "Eg", "relative_intensity": null, "raman_active": true, "kinetic_energy": "W 38%, La 30%, Ba 17%"}, {"frequency_cm-1": 88, "symmetry": "Ag", "relative_intensity": null, "raman_active": true, "kinetic_energy": "Ba 77%"}, {"frequency_cm-1": 89, "symmetry": "Eu (⊥ c)", "relative_intensity": 0, "raman_active": false, "kinetic_energy": "Ba 48%, La 25%, O 20%"}, {"frequency_cm-1": 91, "symmetry": "Au (∥ c)", "relative_intensity": 12, "raman_active": false, "kinetic_energy": "Ba 70%, O 15%"}, {"frequency_cm-1": 103, "symmetry": "Ag", "relative_intensity": null, "raman_active": true, "kinetic_energy": "La 68%, Ba 18%"}, {"frequency_cm-1": 104, "symmetry": "Eg", "relative_intensity": null, "raman_active": true, "kinetic_energy": "O 58%, Ba 33%"}, {"frequency_cm-1": 123, "symmetry": "Au (∥ c)", "relative_intensity": 0, "raman_active": false, "kinetic_energy": "La 50%, Zn 41%"}, {"frequency_cm-1": 144, "symmetry": "Eg", "relative_intensity": null, "raman_active": true, "kinetic_energy": "Ba 36%, O 32%, La 28%"}, {"frequency_cm-1": 144, "symmetry": "Eu (⊥ c)", "relative_intensity": 40, "raman_active": false, "kinetic_energy": "La 38%, W 28%, O 20%"}, {"frequency_cm-1": 152, "symmetry": "Ag", "relative_intensity": null, "raman_active": true, "kinetic_energy": "W 56%, La 21%, O 18%", "motion": "shifts WO₆ groups"}, {"frequency_cm-1": 153, "symmetry": "Eg", "relative_intensity": null, "raman_active": true, "kinetic_energy": "O 34%, La 33%, W 20%"}, {"frequency_cm-1": 161, "symmetry": "Eu (⊥ c)", "relative_intensity": 0, "raman_active": false, "kinetic_energy": "O 69%", "motion": "turns WO₆ groups"}, {"frequency_cm-1": 184, "symmetry": "Eu (⊥ c)", "relative_intensity": 35, "raman_active": false, "kinetic_energy": "Zn 72%, O 26%", "motion": "stretches Zn–O"}, {"frequency_cm-1": 190, "symmetry": "Au (∥ c)", "relative_intensity": 3, "raman_active": false, "kinetic_energy": "Zn 51%, La 22%, W 16%"}, {"frequency_cm-1": 207, "symmetry": "Ag", "relative_intensity": null, "raman_active": true, "kinetic_energy": "O 98%", "motion": "turns WO₆ groups"}, {"frequency_cm-1": 227, "symmetry": "Eg", "relative_intensity": null, "raman_active": true, "kinetic_energy": "O 81%, W 16%", "motion": "bends WO₆ groups"}, {"frequency_cm-1": 228, "symmetry": "Au (∥ c)", "relative_intensity": 0, "raman_active": false, "kinetic_energy": "O 97%", "motion": "turns WO₆ groups"}, {"frequency_cm-1": 245, "symmetry": "Eu (⊥ c)", "relative_intensity": 17, "raman_active": false, "kinetic_energy": "O 79%", "motion": "bends WO₆ groups"}, {"frequency_cm-1": 286, "symmetry": "Au (∥ c)", "relative_intensity": 37, "raman_active": false, "kinetic_energy": "O 77%, W 21%", "motion": "bends WO₆ groups"}, {"frequency_cm-1": 296, "symmetry": "Eu (⊥ c)", "relative_intensity": 100, "raman_active": false, "kinetic_energy": "O 77%, W 21%", "motion": "bends WO₆ groups"}, {"frequency_cm-1": 299, "symmetry": "Ag", "relative_intensity": null, "raman_active": true, "kinetic_energy": "O 99%", "motion": "bends WO₆ groups"}, {"frequency_cm-1": 321, "symmetry": "Eg", "relative_intensity": null, "raman_active": true, "kinetic_energy": "O 87%", "motion": "bends WO₆ groups"}, {"frequency_cm-1": 324, "symmetry": "Au (∥ c)", "relative_intensity": 6, "raman_active": false, "kinetic_energy": "O 92%", "motion": "bends WO₆ groups"}, {"frequency_cm-1": 404, "symmetry": "Ag", "relative_intensity": null, "raman_active": true, "kinetic_energy": "O 91%", "motion": "bends WO₆ groups"}, {"frequency_cm-1": 418, "symmetry": "Eu (⊥ c)", "relative_intensity": 2, "raman_active": false, "kinetic_energy": "O 100%", "motion": "bends WO₆ groups"}, {"frequency_cm-1": 428, "symmetry": "Ag", "relative_intensity": null, "raman_active": true, "kinetic_energy": "O 99%", "motion": "bends WO₆ groups"}, {"frequency_cm-1": 438, "symmetry": "Eg", "relative_intensity": null, "raman_active": true, "kinetic_energy": "O 100%", "motion": "bends WO₆ groups"}, {"frequency_cm-1": 467, "symmetry": "Au (∥ c)", "relative_intensity": 0, "raman_active": false, "kinetic_energy": "O 98%", "motion": "bends WO₆ groups"}, {"frequency_cm-1": 489, "symmetry": "Eg", "relative_intensity": null, "raman_active": true, "kinetic_energy": "O 100%", "motion": "stretches W–O antisymmetrically"}, {"frequency_cm-1": 561, "symmetry": "Au (∥ c)", "relative_intensity": 41, "raman_active": false, "kinetic_energy": "O 96%", "motion": "stretches W–O antisymmetrically"}, {"frequency_cm-1": 573, "symmetry": "Eu (⊥ c)", "relative_intensity": 17, "raman_active": false, "kinetic_energy": "O 100%", "motion": "stretches W–O antisymmetrically"}, {"frequency_cm-1": 667, "symmetry": "Eg", "relative_intensity": null, "raman_active": true, "kinetic_energy": "O 94%", "motion": "stretches W–O antisymmetrically"}, {"frequency_cm-1": 676, "symmetry": "Eu (⊥ c)", "relative_intensity": 70, "raman_active": false, "kinetic_energy": "O 94%", "motion": "stretches W–O antisymmetrically"}, {"frequency_cm-1": 698, "symmetry": "Ag", "relative_intensity": null, "raman_active": true, "kinetic_energy": "O 94%", "motion": "stretches W–O antisymmetrically"}, {"frequency_cm-1": 828, "symmetry": "Au (∥ c)", "relative_intensity": 6, "raman_active": false, "kinetic_energy": "O 99%", "motion": "stretches W–O symmetrically"}, {"frequency_cm-1": 837, "symmetry": "Ag", "relative_intensity": null, "raman_active": true, "kinetic_energy": "O 99%", "motion": "stretches W–O"}]}, "structure": {"cell": {"a": 5.698, "c": 27.456}, "sites": [["Ba", "6c", 0, 0, 0.1338], ["La", "6c", 0, 0, 0.293], ["Zn", "3a", 0, 0, 0], ["W", "6c", 0, 0, 0.4185], ["O", "18f", 0.0084, 0.4662, 0.1175], ["O", "18f", 0.0283, 0.4476, 0.2949]], "relaxed_in": "r²SCAN", "starting_structure": "a calculated one from the Open Quantum Materials Database"}, "ground_state": {"method": "r²SCAN", "program": "dft", "energy_above_hull_meV_per_atom": 4, "magnetic_order": "none"}, "notes_on_the_results": {"notes": ["The Born charges, as means over directions and each element's atoms, are 3.12 for Ba, 4.10 for La, 2.76 for Zn, 6.53 for W and −2.52 for O."]}, "run_times": {"this_property": ["r²SCAN DFPT Γ-point phonons, permittivity and Born charges with their ground state (19 atoms, 32 k-points, 32-point k-mesh for the density and further k-points of its own for the field's response): 29 s on 16 vCPUs (AMD EPYC)."]}}